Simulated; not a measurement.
{"formula": "SrLu2O4", "space_group": "Cmcm", "property": "barrier to an ion's migration", "of": {"ion": "O", "charge": -2, "mechanism": "vacancy", "path": "the easiest"}, "method": {"name": "r²SCAN in a supercell, on paths from nudged elastic bands in the learned potential PET-MAD", "program": "The DFT code, with UPET 0.3.1 and ASE 3.30 for the paths", "known_error": "For doubly charged ions in crystals without moments we have compared only four barriers with measurements, which plain r²SCAN missed by 0.1 to 0.3 eV, three of them too low."}, "notes": ["The barrier is the least energy, above the lowest form of one isolated vacancy, at which the hops that were found join into an endless path. The energy to make the vacancy, its binding to other defects, and zero-point motion are left out.", "The supercell has 70 atoms and repeats every 9.9 Å, with the crystal's lattice held. The vacancy is made by removing O²⁻, against a uniform background charge, so no polaron goes with it.", "The potential's own figures come from structures that the learned potential PET-MAD relaxed and DFT didn't. The potential was trained on r²SCAN, and has no notion of charge.", "Within one search, any second potential only recalculates the energies, with no atom moved, and its figures aren't given here.", "An element's sites are numbered in the order in which the structure lists them.", "The search follows a limited number of forms and hops, and can miss a lower path.", "Fixed settings of the search for hops, unless a run says otherwise: BFGS relaxes the defect's forms to 0.015 eV/Å or for 150 steps, whichever comes first. Each hop is first relaxed halfway along, in up to 5 of the roomiest ways past the atoms in between. Only hops that may bear on a barrier, and a few more, get a band, by one of those ways. Another way gets one only if its middle lies below that band's top, so a lower way can be missed. A band starts with 5 to 9 images between its ends, and has springs of 1 eV/Å² and the improved tangent. FIRE moves it to 0.3 eV/Å or for 25 steps, and then, with its top image climbing and looser limits for the others, to 0.04 eV/Å or for 80 steps. A band that passes a resting place is split there. A top image that hasn't settled is then moved on its own, by BFGS. A hop is given up if its ends relax to other places, if over 0.12 eV/Å is left on its top image, or if an atom jumps over 2.2 Å between images. In a larger cell BFGS relaxes each form and saddle to 0.01 eV/Å or for 110 steps, with a saddle kept from moving along its unstable mode, or along its band if none is found. It counts as lost there if its fastest atom's distance to one of its 4 nearest neighbours changes by over 0.3 Å. Any band still running 120 minutes into the search is stopped, and so is any relaxation at 180 minutes.", "Fixed settings of the denser bands in PET-MAD: up to 12 hops that still have no saddle, and may decide the easiest path or the barrier that was asked for, get such bands from two starts, and keep the lower. Those have 7 to 35 images between their ends, whatever number the run has set, and springs of 5 eV/Å². FIRE moves them whole for up to 250 steps, and only then do their top images climb, by BFGS. They are given up 220 minutes into the search, and in this potential the search's other two limits on time are 180 minutes longer than usual.", "Fixed settings of DFT's correction of a hop: it takes up to 10 quasi-Newton steps, which start from the potential's force constants and move no atom over 0.2 Å. They end once the next is predicted to change the energy by under 0.02 eV, or 0.06 after the last that is allowed, and that change is added. A saddle whose first forces reach 0.15 eV/Å (rms) is also tested by a step off it, if any step is left.", "The remaining notes are on the crystal's structure and ground state.", "The gap in r²SCAN is typically 20 to 30% too narrow, by our tests."], "caution": "Some of these results are doubtful; see the notes after them.", "structure": {"cell": {"a": 3.295, "b": 10.907, "c": 10.968}, "sites": [["Sr", "4c", 0, 0.113, 0.25], ["Lu", "8f", 0, 0.3667, 0.0721], ["O", "4a", 0, 0, 0], ["O", "4c", 0, 0.4487, 0.25], ["O", "8f", 0, 0.2639, 0.6077]], "relaxed_in": "r²SCAN", "starting_structure": "a calculated one from the Materials Project"}, "values": {"barrier_eV": 1.34, "path_crosses_the_crystal": "along a", "hops_calculated_in_DFT": [{"between": "O3 and O3", "length_Å": 2.9, "saddle_above_the_lowest_form_eV": 1.34}, {"between": "O2 and O3", "length_Å": 3.24, "saddle_above_the_lowest_form_eV": 1.56}, {"between": "O2 and O2", "length_Å": 3.3, "direction": "along a", "saddle_above_the_lowest_form_eV": 1.62}, {"between": "O2 and O1", "length_Å": 3.25, "saddle_above_the_lowest_form_eV": 2.33}], "energy_above_the_lowest_form_eV": {"O2": 0.0, "O3": 0.36, "O1": 1.31}, "neighbours_of_the_moving_ion": {"at_the_limiting_saddle": "2 Lu at 2.05 Å and 4 O at 2.80 to 2.92 Å", "nearest_other_atom_there": "Lu at 2.92 Å", "nearest_Lu_there_had_they_not_moved": "1.71 Å", "nearest_Lu_when_it_is_on_its_lattice_site": "3 at 2.21 to 2.27 Å"}, "by_the_learned_potential_alone": {"barrier_without_size_correction_eV": null, "energies_along_the_limiting_hop_without_size_correction_eV": [0.3, 0.89, 1.63, 2.01, 1.56, 0.82, 0.32], "limiting_hop_bows_by_Å": 0.0}}, "ground_state": {"method": "r²SCAN", "program": "dft", "energy_above_hull_meV_per_atom": 33, "magnetic_order": "none"}, "notes_on_the_results": {"notes": ["As the potential relaxes it in this supercell, without DFT, the vacancy is lowest at O2. It is 0.30 eV higher at O3 and 0.63 eV higher at O1.", "The search found no way from O2 onto the endless path that is as low as the path itself, whose forms lie about 0.4 eV or more above that one. That difference is part of the barrier, which therefore suits vacancies that have had time to settle among their forms. One that is already on the path moves more easily.", "The barrier isn't corrected for the strain between the defect and its periodic copies, which is often worth 0.1 eV. The potential's correction, from a cell of 280 atoms (15.5 Å), wasn't applied, since the potential misses r²SCAN's energy for a form or saddle here by over 0.2 eV. With the larger cell's energies, the potential's own barrier would go from 2.01 to 1.24 eV. No elastic band was run there, and its forms and saddles were only relaxed again, so one of them may have turned into another. By a sum over point charges, the charge's interaction with its copies makes the barrier too high by about 0.4 eV divided by the static permittivity, which wasn't calculated.", "On the potential's vacancy and saddle, r²SCAN found forces of 0.53 eV/Å (rms). Relaxing them in r²SCAN moved atoms by up to 0.20 Å. That took 3 steps for the vacancy and 1 step for the saddle.", "Of 11 candidate hops, the potential has a finished band for 9. With no correction for the cell's size, it has the limiting hop's top at 2.01 eV. The lowest hops that this calculation left to the potential are one from O2 to O3, of 3.50 Å along ⟨021⟩, with its top at 2.05 eV; one from O3 to O3, of 3.30 Å along a, at 2.53 eV; one from O3 to O3, of 3.12 Å along c, at 2.60 eV. Those with no finished band include one from O1 to O1, of 3.30 Å along a, whose roughly relaxed middle lies at 3.19 eV.", "Joining hops into one network in all three directions takes 1.61 eV, by a calculation that rests partly on structures which only the potential relaxed.", "The potential's own barrier has no value, since the top of a hop that may decide the barrier changes from 2.01 to 1.24 eV between supercells of 70 and 280 atoms. Taken as they stand, its energies give 2.01 eV in this supercell.", "The remaining notes are on the crystal's structure and ground state.", "The crystal lies 33 meV per atom above another structure of this formula, one from the Materials Project in space group Pnma."]}, "run_times": {"this_property": ["The learned potential PET-MAD, relaxations and nudged elastic bands for a vacancy's hops, then single points of the smaller cell in PET-OMat (69 atoms, at least 9 paths, minima and saddles relaxed again with 279 atoms): 5.9 min on 16 vCPUs (AMD EPYC).", "The learned potential PET-MAD, finite-difference Hessian to precondition DFT's steps, 7 runs (69 atoms): 36 to 47 s each on 4 vCPUs (Intel Xeon), summing to 4.8 min.", "r²SCAN single point, 23 runs (69 atoms, 1 k-point, charged cell): 26 to 36 s each on 4 vCPUs (AMD EPYC), summing to 12 min.", "Together these used 2.7 vCPU-hours."]}}